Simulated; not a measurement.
{"formula": "BaSr(SeO3)2", "space_group": "R-3", "property": "infrared spectrum", "method": {"name": "r²SCAN, from the harmonic vibrations at Γ and the Born charges", "program": "dft", "known_error": "In our tests of r²SCAN on 200 measured infrared and Raman lines of 41 crystals, half of the frequencies were within 1.6% and nine in ten within 7%, soft ones worst, but no intensity was compared with a measurement."}, "notes": ["By symmetry, the optical modes are 4Ag + 4Eg, seen in Raman spectra alone; and 5Au + 5Eu, seen in infrared spectra alone.", "Only a few kinds of bond are examined in naming a mode's motion, so it may also stretch others.", "The lines are at their harmonic, transverse frequencies. Stability away from Γ wasn't calculated. Intensities are areas, averaged over directions and for a mole of the formula as it's written. A relative one has the largest as 100, and is null where symmetry forbids the line. Brackets give the direction of the field that is absorbed. Only the main shares of the kinetic energy are given.", "The remaining notes are on the crystal's structure and ground state.", "The gap in r²SCAN is typically 20 to 30% too narrow, by our tests."], "structure": {"cell": {"a": 5.862, "c": 18.12}, "sites": [["Ba", "3a", 0, 0, 0], ["Sr", "3b", 0, 0, 0.5], ["Se", "6c", 0, 0, 0.2084], ["O", "18f", 0.034, 0.2795, 0.2475]], "relaxed_in": "r²SCAN", "starting_structure": "a calculated one from the Alexandria database"}, "values": {"infrared_active_lines": 10, "strongest_line_cm-1": 706, "its_intensity_km_per_mol": 3003, "total_intensity_km_per_mol": 4715, "highest_polar_longitudinal_frequency_cm-1": 809, "lines": [{"frequency_cm-1": 71, "symmetry": "Au (∥ c)", "relative_intensity": 4, "raman_active": false, "kinetic_energy": "O 43%, Ba 39%, Se 16%"}, {"frequency_cm-1": 77, "symmetry": "Eu (⊥ c)", "relative_intensity": 6, "raman_active": false, "kinetic_energy": "Ba 67%"}, {"frequency_cm-1": 110, "symmetry": "Ag", "relative_intensity": null, "raman_active": true, "kinetic_energy": "Se 61%, O 39%", "motion": "shifts SeO₃ groups"}, {"frequency_cm-1": 121, "symmetry": "Eg", "relative_intensity": null, "raman_active": true, "kinetic_energy": "Se 65%, O 35%", "motion": "shifts SeO₃ groups"}, {"frequency_cm-1": 124, "symmetry": "Au (∥ c)", "relative_intensity": 0, "raman_active": false, "kinetic_energy": "Sr 64%, Ba 25%"}, {"frequency_cm-1": 127, "symmetry": "Eu (⊥ c)", "relative_intensity": 2, "raman_active": false, "kinetic_energy": "O 42%, Sr 36%, Se 17%"}, {"frequency_cm-1": 171, "symmetry": "Au (∥ c)", "relative_intensity": 2, "raman_active": false, "kinetic_energy": "O 63%, Se 17%", "motion": "turns SeO₃ groups"}, {"frequency_cm-1": 188, "symmetry": "Eg", "relative_intensity": null, "raman_active": true, "kinetic_energy": "O 93%", "motion": "turns SeO₃ groups"}, {"frequency_cm-1": 203, "symmetry": "Eu (⊥ c)", "relative_intensity": 18, "raman_active": false, "kinetic_energy": "O 55%, Sr 37%"}, {"frequency_cm-1": 204, "symmetry": "Ag", "relative_intensity": null, "raman_active": true, "kinetic_energy": "O 86%", "motion": "turns SeO₃ groups"}, {"frequency_cm-1": 367, "symmetry": "Eu (⊥ c)", "relative_intensity": 8, "raman_active": false, "kinetic_energy": "O 90%", "motion": "bends SeO₃ groups"}, {"frequency_cm-1": 372, "symmetry": "Eg", "relative_intensity": null, "raman_active": true, "kinetic_energy": "O 93%", "motion": "bends SeO₃ groups"}, {"frequency_cm-1": 430, "symmetry": "Au (∥ c)", "relative_intensity": 11, "raman_active": false, "kinetic_energy": "O 75%, Se 22%", "motion": "bends SeO₃ groups"}, {"frequency_cm-1": 452, "symmetry": "Ag", "relative_intensity": null, "raman_active": true, "kinetic_energy": "O 86%", "motion": "bends SeO₃ groups"}, {"frequency_cm-1": 706, "symmetry": "Eu (⊥ c)", "relative_intensity": 100, "raman_active": false, "kinetic_energy": "O 79%, Se 21%", "motion": "stretches Se–O antisymmetrically"}, {"frequency_cm-1": 726, "symmetry": "Eg", "relative_intensity": null, "raman_active": true, "kinetic_energy": "O 79%, Se 21%", "motion": "stretches Se–O antisymmetrically"}, {"frequency_cm-1": 789, "symmetry": "Ag", "relative_intensity": null, "raman_active": true, "kinetic_energy": "O 90%", "motion": "stretches Se–O symmetrically"}, {"frequency_cm-1": 794, "symmetry": "Au (∥ c)", "relative_intensity": 7, "raman_active": false, "kinetic_energy": "O 89%", "motion": "stretches Se–O symmetrically"}]}, "ground_state": {"method": "r²SCAN", "program": "dft", "energy_above_hull_meV_per_atom": 95, "magnetic_order": "none"}, "notes_on_the_results": {"notes": ["The Born charges, as means over directions and each element's atoms, are 2.81 for Ba, 2.50 for Sr, 2.43 for Se and −1.70 for O. A line's dipole needn't follow from the mean Born charges, since their principal values run from 1.87 to 2.82 for Sr, from 1.23 to 3.04 for Se and from −2.75 to −1.02 for O."]}, "run_times": {"this_property": ["r²SCAN DFPT Γ-point phonons, permittivity and Born charges with their ground state (10 atoms, 4×4×4 k-mesh, further k-points of its own for the field's response): 18 s on 16 vCPUs (Intel Xeon)."]}}